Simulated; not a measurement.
{"formula": "SrCrRuP2", "space_group": "I-4m2", "property": "Bader charges", "method": {"name": "r²SCAN, with Bader's analysis of the density", "program": "our DFT code", "known_error": "In our tests on over 100 crystals, our DFT code's and VASP's mean charges of an element differed by 0.01 e in the median, and by about 0.3 e at most, in perchlorates, where our DFT code's match a calculation with all the electrons."}, "notes": ["A Bader charge is not an oxidation state: in a salt it's usually smaller, and in an alloy it also counts how the atoms share the space.", "Our own script averages the atoms' charges, and gives any maximum of the density on a bond between two like atoms of a non-metal or metalloid to those atoms.", "Electrons between the atoms, as in an electride, count as an atom's unless the density has a maximum there.", "The remaining notes are on the crystal's structure and ground state.", "r²SCAN can give a metal moments that are too large, or that the real one lacks, and can choose the wrong order."], "structure": {"cell": {"a": 3.985, "c": 11.664}, "sites": [["Sr", "2a", 0, 0, 0], ["Cr", "2c", 0, 0.5, 0.25], ["Ru", "2d", 0, 0.5, 0.75], ["P", "4e", 0, 0, 0.3547]], "relaxed_in": "r²SCAN", "starting_structure": "a calculated one from the Alexandria database"}, "values": {"mean_charges_e": {"Sr": 1.44, "Cr": 0.88, "Ru": -0.27, "P": -1.02}, "mean_basin_volumes_Å3": {"Sr": 18.6, "Cr": 11.3, "Ru": 18.2, "P": 22.2}}, "ground_state": {"method": "r²SCAN", "program": "our DFT code", "energy_above_hull_meV_per_atom": 0, "magnetic_order": "antiferromagnetic"}, "run_times": {"this_property": ["Our DFT code, r²SCAN single point with Bader charges (10 atoms, 486 k-points, spin-polarised): 19 s on 16 vCPUs (AMD EPYC)."]}}